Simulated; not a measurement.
{"formula": "EuGdRuH6", "space_group": "F-43m", "property": "relaxed structure and formation energy", "method": {"name": "r²SCAN", "program": "dft", "known_error": "On compounds other than oxides and halides in our tests, it missed measured formation enthalpies by 0.06 eV per atom and volumes by 1.6% on average. Its competing phases and elements may have used any of our builds. Put on one zero, their energies agreed within 0.13 meV per atom in nine of ten, but about one magnetic run in fifty ended in another state."}, "notes": ["A learned potential took the relaxation's first steps, and DFT finished it. No distortion of lower symmetry was looked for, except any that an order of spins or orbitals brings, so the crystal may be unstable against one.", "The hull is built from a list of measured and predicted phases of these elements, in the same method. Most of those were relaxed by a learned potential and then loosely by DFT, which in a few left the potential's cell as it was.", "In our tests the cohesive energies of 22 transition metals missed by 0.4 eV per atom on average, and a compound carries its elements' errors in proportion.", "The states at the Fermi level are averaged over about 0.1 eV.", "The formation energy leaves out zero-point energy, which matters with so much hydrogen.", "Our list of phases has no other structure of this formula, so none was compared.", "r²SCAN puts Eu's filled 4f levels too high, which narrows the gap of a compound of divalent Eu or closes it, and its volume can be 5% too small.", "r²SCAN can choose the wrong magnetic order in a metal."], "structure": {"cell": {"a": 7.292}, "sites": [["Eu", "4a", 0, 0, 0], ["Gd", "4b", 0.5, 0.5, 0.5], ["Ru", "4c", 0.25, 0.25, 0.25], ["H", "24g", 0.0128, 0.25, 0.25]], "relaxed_in": "r²SCAN", "before_relaxation": {"source": "a calculated one, made by putting other elements into a structure from the Materials Project or the Crystallography Open Database and relaxing it with the learned potential PET-OMat", "space_group": "F-43m", "cell": {"a": 7.354}, "sites": [["Eu", "4a", 0, 0, 0], ["Gd", "4b", 0.5, 0.5, 0.5], ["Ru", "4c", 0.25, 0.25, 0.25], ["H", "24g", 0.0125, 0.25, 0.25]]}}, "values": {"formation_energy_eV_per_atom": -0.612, "energy_above_hull_meV_per_atom": 30, "cohesive_energy_eV_per_atom": 3.56, "band_gap_eV": 0.0, "states_at_fermi_level_per_eV_per_atom": 0.32, "unenhanced_sommerfeld_coefficient_mJ_per_K2_per_mol_of_atoms": 0.74, "density_g_per_cm3": 7.13, "volume_Å3_per_atom": 10.77, "magnetic_order": "ferromagnetic", "kind_of_order_is_decided_in_this_method": true, "net_moment_μB_per_formula_unit": 14.73, "dimensions_of_bonding": 3, "is_polar": false, "nearest_neighbours_Å": {"Ru–H": 1.73, "Eu–H": 2.58, "Gd–H": 2.58}, "neighbours": {"Eu": "12 H at 2.58 Å, 4 Ru at 3.16 Å and 6 Gd at 3.65 Å [EuH₁₂ cuboctahedron]", "Gd": "12 H at 2.58 Å, 4 Ru at 3.16 Å and 6 Eu at 3.65 Å [GdH₁₂ cuboctahedron]", "Ru": "6 H at 1.73 Å, 4 Eu at 3.16 Å and 4 Gd at 3.16 Å [RuH₆ octahedron]", "H": "1 Ru at 1.73 Å, 2 Eu at 2.58 Å and 2 Gd at 2.58 Å"}, "lowest_mixture_of_other_formulas": [{"formula": "Eu2RuH6", "space_group": "Fm-3m", "share_of_atoms": 0.5, "formation_energy_eV_per_atom": -0.682, "structure_is_from": "the Materials Project"}, {"formula": "GdRuH4", "space_group": "Ama2", "share_of_atoms": 0.333, "formation_energy_eV_per_atom": -0.53, "structure_is_by_analogy": true}, {"formula": "GdH2", "space_group": "Fm-3m", "share_of_atoms": 0.167, "formation_energy_eV_per_atom": -0.742, "structure_is_from": "the Materials Project"}], "energy_above_that_mixture_meV_per_atom": 30}, "notes_on_the_results": {"notes": ["Through its 12 H, Eu shares faces with 6 Gd and 4 Ru, and corners with 12 Eu. Through its 12 H, Gd shares faces with 6 Eu and 4 Ru, and corners with 12 Gd. Through its 6 H, Ru shares faces with 4 Eu and 4 Gd.", "The formation energy is relative to distorted bcc Eu (antiferromagnetic in r²SCAN), ferromagnetic hcp Gd, hcp Ru and H₂ molecules."]}, "run_times": {"relaxation_and_ground_state": ["r²SCAN single point, 4 runs (9 atoms, spin-polarised): from 8 s (5×5×5 k-mesh) to 25 s (1,024 k-points) on 4 vCPUs, summing to 54 s.", "r²SCAN single point, 7 runs (spin-polarised): from 11 s (18 atoms, 256 k-points, light settings) to 56 s (36 atoms, 256 k-points) on 16 vCPUs (Intel Xeon), summing to 2.7 min.", "r²SCAN relaxation (9 atoms, 7×7×7 k-mesh, spin-polarised, 5 steps): 13 s on 4 vCPUs (AMD EPYC).", "r²SCAN relaxation, 2 runs (spin-polarised, 5 steps): 33 s (18 atoms, 245 k-points) and 2.0 min (36 atoms, 256 k-points) on 16 vCPUs (Intel Xeon).", "r²SCAN single point with band energies (9 atoms, 1,024 k-points, bands at 96 k-points, spin-polarised): 15 s on 16 vCPUs (Intel Xeon).", "r²SCAN single point with band energies, 2 runs (9 atoms, 1,024 k-points, spin-polarised): 32 s (bands at 12 k-points) and 32 s (bands at 11 k-points) on 4 vCPUs (Intel Xeon).", "Together these used 98 vCPU-minutes."]}}